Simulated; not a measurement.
{"formula": "LaBN2", "space_group": "P-1", "property": "surface energy and band edges", "of": {"face": "(0 1 0)", "termination": "N, with B at 0.58 Å beneath it as cut"}, "method": {"name": "r²SCAN on a slab, with HSE06 for the band edges that are marked so", "program": "dft", "known_error": "In our tests on ten faces, ionisation energies were on average 0.4 eV off in HSE06 and 0.8 in r²SCAN, and up to 1.1 and 1.7 too low (MgO), and seven faces' affinities 0.3 and 0.4 eV off on average, and up to 0.9 and 1.2; the surface energy is untested."}, "notes": ["The band edges are the crystal's own, and leave out the face's states in the gap.", "The cut isn't flat, but goes round some atoms.", "The cut breaks 31.0 La–N (2.56 to 3.22 Å) bonds per nm², besides 19.3 La–B (3.02 to 3.22 Å) and 11.6 La–La (3.59 to 3.76 Å) contacts, for the two new faces together.", "The slab is bare and stoichiometric. A learned potential (PET-OMat) chose its cut and starting positions, from which r²SCAN relaxed it, with its middle held. A reconstruction may have been missed.", "The remaining notes are on the crystal's structure and ground state.", "The gap in r²SCAN is typically 20 to 30% too narrow, by our tests."], "structure": {"cell": {"a": 6.613, "b": 6.929, "c": 7.817, "alpha": 105.95, "beta": 90.6, "gamma": 115.89}, "sites": [["La", "2i", 0.0332, 0.2826, 0.0782], ["La", "2i", 0.0394, 0.2852, 0.5627], ["La", "2i", 0.4436, 0.1629, 0.7979], ["B", "2i", 0.2342, 0.0809, 0.2744], ["B", "2i", 0.3984, 0.7095, 0.8269], ["B", "2i", 0.3987, 0.7215, 0.5143], ["N", "2i", 0.0125, 0.0169, 0.7516], ["N", "2i", 0.2625, 0.5909, 0.3402], ["N", "2i", 0.2665, 0.5548, 0.9212], ["N", "2i", 0.2723, 0.7149, 0.6709], ["N", "2i", 0.3535, 0.1401, 0.4559], ["N", "2i", 0.356, 0.1314, 0.1218]], "relaxed_in": "r²SCAN", "starting_structure": "a measured one from the Crystallography Open Database", "slab": {"atoms": 72, "thickness_A": 17.8, "surface_cell": {"a": 6.61, "b": 7.82, "gamma": 89.4}}}, "values": {"surface_energy_J_per_m2": 1.43, "ionisation_energy_eV": 5.02, "electron_affinity_eV": 2.55, "ionisation_energy_hse06_eV": 5.57, "electron_affinity_hse06_eV": 2.32, "gap_at_face_eV": 1.42, "filled_surface_states_above_valence_top_eV": 0.87, "empty_surface_states_below_conduction_bottom_eV": 0.18, "tensile_surface_stress_averaged_over_directions_N_per_m": -0.8, "outer_atoms_move_out_from_slab_middle_A": {"N": -0.38}}, "ground_state": {"method": "r²SCAN", "program": "dft", "energy_above_hull_meV_per_atom": 0, "magnetic_order": "none"}, "notes_on_the_results": {"notes": ["Another cut of this face gives 1.44 J/m².", "The remaining notes are on the crystal's structure and ground state.", "An estimate puts this formula's other structure higher. It rests on a stored DFT result in the DFT code's r²SCAN+rVV10, shifted by a fit to the scale of the DFT code's r²SCAN. Only the shift depends on a structure that a learned potential relaxed."]}, "run_times": {"this_property": ["The learned potential PET-OMat, first guess at the structure, which DFT may not use (24 atoms): 19 s on 4 vCPUs (Intel Xeon).", "The learned potential PET-OMat, screening and relaxations of candidate slabs, 3 runs (at most 128 atoms): from 2.5 min (1 face) to 14 min (15 faces) on 16 vCPUs, summing to 20 min.", "r²SCAN relaxation in a fixed cell, 10 runs (9 k-points, cell with vacuum): from 23 s (48 atoms, 6 steps) to 53 s (72 atoms, 8 steps) on 16 vCPUs (AMD EPYC), summing to 5.2 min.", "r²SCAN single point, 17 runs: from 7 s (24 atoms, 45 k-points) to 26 s (72 atoms, 12 k-points, cell with vacuum) on 16 vCPUs (AMD EPYC), summing to 4.7 min.", "r²SCAN single point (48 atoms, 4 k-points, cell with vacuum): 24 s on 4 vCPUs (AMD EPYC).", "r²SCAN single point with band energies, 6 runs: from 9 s (24 atoms, 48 k-points, bands at 1 k-point) to 60 s (72 atoms, 12 k-points, bands at 20 k-points, cell with vacuum) on 16 vCPUs (AMD EPYC), summing to 4.4 min.", "r²SCAN single point with band energies (24 atoms, 24 k-points, bands at 1 k-point): 14 s on 4 vCPUs (AMD EPYC).", "HSE06 single point with band energies (24 atoms, 48 k-points, bands at 3 k-points): 45 s on 16 vCPUs (AMD EPYC).", "HSE06 single point, 5 runs (48 atoms, 4 k-points, cell with vacuum): 9.3 to 24 min each on 16 vCPUs (AMD EPYC), summing to 92 min.", "Together these used 34 vCPU-hours.", "These runs were for 5 cuts of its faces together."]}}